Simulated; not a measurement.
{"fragment": "cyclo[CH2CH2CH2CHCHCH]", "formula": "C6H9", "face": "C54-TiSi₂(111)", "about": "Part of a network of reactions for the thermal atomic layer deposition of TiSi2 on itself. The slab was cut from the crystal at rev-vdW-DF2's lattice (a = 4.805, b = 8.267, c = 8.541 Å), and is 6.9 Å thick, with its lowest 42% of atoms held and Si outermost. In rev-vdW-DF2 it had the lowest surface energy of 26 endings of 9 low-index faces that aren't polar, each in its smallest cell, at chemical potentials midway between those of the film's equilibria with its two neighbouring solids. In rev-vdW-DF2's tests of this slab with Cl, CO and an adatom, a finer k-mesh than the energies' moved an energy of adsorption by up to 0.01 eV (1.1%), a wider cell (where the site was the same) by 0.006 eV (0.5%), and more held layers by 0.04 eV (3.5%), where the percentages are of those energies' mean size. The film is taken to be this form of the crystal, though it may grow in another, or be amorphous.", "method": "Plane-wave PAW DFT. rev-vdW-DF2 made the structures and vibrations, from starts that learned potentials proposed, and r²SCAN+rVV10, optB88-vdW and RPBE are single points on those structures. optB88-vdW is close kin to rev-vdW-DF2, so their agreement shows little, and RPBE has no dispersion, so it binds large fragments too weakly. A star marks what is adsorbed. Each fragment is alone in its cell on a clean face, where a film that grows is crowded and rough. Energies are electronic, with no zero-point energy unless they say so. The slab is Ti24Si48, with its lowest 30 atoms held, in a cell of 1.36 nm² by 25 Å, with a dipole correction. Its k-mesh is 2×2 shifted for structures and 3×3 for energies, which are extrapolated from a Gaussian smearing of 0.2 eV. Each energy had a search for lower electronic states. rev-vdW-DF2's also tested for a magnet, and the other methods have spin only where it found one. Free molecules and solids were relaxed in rev-vdW-DF2 too, in cells and meshes of their own, and each method has one cutoff for them and the slab. Atoms count as bonded within 1.22 times the sum of their covalent radii plus 0.1 Å, and hollows of different stacking aren't told apart. Wavenumbers are with the slab held still, so by the reduced mass the stretch of a bond to one of its atoms is too low, by up to about half where that atom is much the lighter.", "search": "The learned potential PET-MAD relaxed 112 starts, which were made by docking it at random sites. It then tried 96 changes to the lowest. Another learned potential relaxed 144 more starts. DFT relaxed 5 of the proposed structures.", "known_errors": ["Against 9 binding energies of H, O and small molecules on Ru, Rh and Ir, derived from measurements, the mean absolute error was 0.33 eV (29% of the mean size) in rev-vdW-DF2, 0.49 (43%) in r²SCAN+rVV10, 0.33 (29%) in optB88-vdW and 0.29 (25%) in RPBE. In rev-vdW-DF2, all of them were too strong. RPBE's error is mostly that of NH₃ and two alkanes, which it binds too weakly or not at all. In rev-vdW-DF2, 7 differences between them of over 0.2 eV (0.61 on average) were 25% off, and 100% had the right sign. So rev-vdW-DF2 missed our pass mark (0.2 eV and 25%, with differences under 50% off and 85% right in sign). Trends between faces are barely tested. No measured case had a halogen, a precursor or a large ligand, or was on Mo or a compound.", "A random 75 early fragments were searched again, about three times as hard and from another seed. In rev-vdW-DF2 that found a state over 0.1 eV lower (3% of a mean formation energy) in 6 of them, by at most 0.8 eV. The larger ones among them had had about 50 to 65 starts on PET-MAD, where later ones have 112."], "first_starts_that_became_something_else_on_PET-MAD": {"[CH]1[CH]2[CH2][CH2][CH2][CH]12*": 3, "cyclo[CCHCH2CH2CH2CH]* + H*": 1}, "formation_energy_eV": {"reaction": "6 CH4(g) → cyclo[CH2CH2CH2CHCHCH]* + 7.5 H2(g)", "rev-vdW-DF2": 5.06, "r²SCAN+rVV10": 5.76, "optB88-vdW": 5.0, "RPBE": 6.85, "range": "1.85 eV, 33% of their mean size (0.76 eV without RPBE)", "signs": "agree"}, "in_rev-vdW-DF2": {"bonded": "C to 1 Si", "bonds_to_the_slab_Å": {"C14–Si(s)": [1.95]}, "own_bonds_Å": {"C1–C3": 1.36, "C3–C5": 1.5, "C5–C8": 1.53, "C8–C11": 1.53, "C1–C14": 1.49, "C11–C14": 1.53}, "bader_charge_e": -0.6, "bader_charges_e": {"C1": -0.13, "C3": -0.07, "C5": 0.04, "C8": 0.04, "C11": 0.05, "C14": -0.56}, "work_function_eV": {"clean": 4.68, "with_it": 4.23}, "largest_move_of_a_slab_atom_Å": 0.25, "poses_and_their_eV_above_it_on_the_structures_mesh": [["C to 1 Si", 0.0], ["C to 1 Si", 0.05]], "structure_Å": "C1 0.00 0.00 1.94; H2 -0.40 0.99 1.70; C3 1.33 -0.14 2.20; H4 1.98 0.74 2.14; C5 1.91 -1.40 2.78; H6 2.89 -1.61 2.33; H7 2.13 -1.19 3.85; C8 0.99 -2.61 2.65; H9 1.06 -3.00 1.61; H10 1.34 -3.42 3.30; C11 -0.47 -2.27 2.94; H12 -1.11 -3.16 2.81; H13 -0.58 -1.95 3.99; C14 -0.96 -1.14 2.03; H15 -1.97 -0.78 2.32; Si(s) -1.15 -1.59 0.15"}, "run_times": ["a search for a fragment's poses with the learned potential PET-MAD (87 atoms): 516 s on 16 vCPUs (AMD EPYC).", "relaxations with a learned potential, and not DFT (87 atoms): 28 s on one shared H100.", "rev-vdW-DF2 relaxation of a slab, 6 runs (72 to 87 atoms): 25 to 323 s each on 16 vCPUs (AMD EPYC, Intel Xeon).", "rev-vdW-DF2 single point on a slab, with a search for lower electronic states, 3 runs (72 to 87 atoms): 14 to 272 s each on 16 vCPUs (AMD EPYC).", "r²SCAN+rVV10 single point on a slab, with a search for lower electronic states, 2 runs (72 to 87 atoms): 85 to 110 s each on 16 vCPUs (AMD EPYC).", "optB88-vdW single point on a slab, with a search for lower electronic states, 2 runs (72 to 87 atoms): 27 to 43 s each on 16 vCPUs (AMD EPYC).", "RPBE single point on a slab, with a search for lower electronic states, 2 runs (72 to 87 atoms): 19 to 25 s each on 16 vCPUs (AMD EPYC).", "rev-vdW-DF2 force constants of an adsorbate by finite differences in the DFT code, 3 runs (87 atoms): 299 to 498 s each on 16 vCPUs (AMD EPYC)."]}